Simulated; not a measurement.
{"material": "LaB₆ on Ga₂AsP(110)", "family": "metallic compounds on III–V and II–VI semiconductors", "design": {"semiconductor": "Ga2AsP", "face": "(110)", "contact": "LaB6"}, "name": "LaB₆ on Ga₂AsP(110)", "semiconductor": "Ga2AsP", "semiconductor_face": "(110)", "contact": "LaB6", "contact_structure": "relaxed from COD 2104747", "contact_space_group": "Pm-3m", "spin": "none, so any magnetic order is left out", "terminating_element": null, "segregated_element": null, "method": "Periodic cells of alternating semiconductor and contact, each with two interfaces and its own orientation of the contact, which takes the strain. The learned potential PET-MAD chose each cell's endings and arrangement. Our DFT code then relaxed all but the semiconductor's middle in r²SCAN (PAW, 480 eV). A barrier joins r²SCAN's Fermi level to the bulk's HSE06 band edges through the electrostatic potential in that middle, with spin–orbit coupling in the valence edge. It and the interface energy are means of the cell's two interfaces. The interface energy is against the bulk semiconductor and the strained contact, whose strain energy is the learned potential's, at the chemical potentials given, which are in the middle of any range that is left free, and against the pure element for any added atoms. That with no reservoir has each cell at the potentials that favour it least, of those that the two crystals allow with the difference between the two mixed elements held as given. A relaxation has settled once its forces are under 0.12 eV/Å and the next step promises under 0.03 eV, or once they are under 0.35 eV/Å and two steps have gained under 0.03 eV.", "check_against_measurements": {"summary": "This method failed its comparison with measurements on such contacts. Against 47 published barriers of cleanly laid contacts on III–V crystals, nearly all pure metals and two on an antimony-covered face, it was 0.30 eV off (root mean square), and 0.19 eV too low on average. The difference between two contacts on one crystal was 0.22 eV off, which is worse than the 0.17 eV of predicting none, though the difference between two semiconductors under one metal did beat that. These compounds, the ordered alloys and interface energies are unchecked. So these values are this method's, and aren't known to be a real contact's.", "properties": {}}, "notes": ["arsenic's chemical potential is against its layers as r²SCAN relaxed them, which lie much further apart than in grey arsenic", "every interface is clean and at 0 K; the search lets the outer 3 to 4 Å of each crystal mix, which for a reactive metal can take up most or all of the contact, as that may be only 11 Å thick", "the search is short and can miss the lowest arrangement, and the barriers have no image lowering or band bending", "the k-mesh is shifted to leave out the zone's centre, so states at a band's very edge aren't sampled; a negative barrier means that the Fermi level lies in the band, and its size is rough", "VASP supplied the band edges' small steps from the k-mesh to the true extrema, and the spin–orbit shift", "the two mixed elements' chemical potentials differ as the energies of formation of GaAs and GaP do, or as nearly as the contact allows", "Ga₂AsP is an ordered crystal, which stands for the alloy with equal parts"], "electron_barrier_eV": 0.95, "hole_barrier_eV": 0.86, "hse06_band_gap_eV": 1.81, "interface_energy_J_per_m2": 1.4, "interface_energy_with_no_reservoir_J_per_m2": 2.49, "values_are": "means over the cells", "cells_without_a_result": 0, "barrier_standard_error_eV": 0.11, "barrier_standard_error_is": "from these cells' scatter", "chemical_potentials_against_the_elements_eV": {"Ga": -0.44, "As": -0.44, "P": -0.59, "La": -2.2, "B": -0.37}, "cells": [{"contact_face": "(100)", "contact_strains_percent": [5.8, -0.2], "area_angstrom2": 109.3, "formula": "As33B108Ga67La24P33", "electron_barrier_eV": 0.84, "hole_barrier_eV": 0.97, "interface_energy_J_per_m2": 1.54, "rough_electron_barriers_at_the_semiconductors_upper_and_lower_faces_from_the_field_in_its_middle_eV": [0.7, 0.97], "k_mesh": [4, 2, 1], "largest_force_eV_per_angstrom": 0.079, "relaxation_settled": true, "thickest_mixed_layer_angstrom": 0.0, "contact_atoms": 132, "contact_atoms_over_3.6_angstrom_from_the_semiconductors": 81, "structure_from_the_learned_potential": {"lattice_angstrom": [[-7.861, 5.561, 0.0], [-3.93, -11.122, 0.0], [2.11, -2.922, 39.819]], "species": ["B", "B", "B", "B", "B", "B", "B", "B", "B", "B", "B", "B", "B", "B", "B", "B", "B", "B", "B", "B", "B", "B", "B", "B", "B", "B", "B", "B", "B", "B", "La", "La", "La", "La", "La", "La", "As", "Ga", "As", "Ga", "Ga", "Ga", "As", "P", "Ga", "P", "P", "P", "P", "Ga", "Ga", "Ga", "Ga", "Ga", "Ga", "Ga", "Ga", "Ga", "As", "As", "As", "As", "As", "Ga", "P", "Ga", "P", "Ga", "P", "Ga", "P", "Ga", "P", "As", "Ga", "As", "Ga", "As", "Ga", "As", "Ga", "As", "Ga", "Ga", "P", "Ga", "P", "Ga", "P", "Ga", "P", "Ga", "P", "As", "Ga", "As", "Ga", "As", "Ga", "As", "Ga", "As", "Ga", "Ga", "P", "Ga", "P", "Ga", "P", "Ga", "P", "Ga", "P", "As", "Ga", "As", "Ga", "As", "Ga", "As", "Ga", "As", "Ga", "Ga", "P", "Ga", "P", "Ga", "P", "Ga", "P", "Ga", "P", "As", "As", "As", "As", "As", "Ga", "Ga", "Ga", "Ga", "Ga", "Ga", "Ga", "Ga", "P", "Ga", "P", "P", "P", "Ga", "P", "As", "Ga", "Ga", "As", "As", "Ga", "As", "As", "Ga", "Ga", "Ga", "Ga", "Ga", "P", "P", "P", "La", "La", "La", "La", "La", "La", "B", "B", "B", "B", "B", "B", "B", "B", "B", "B", "B", "B", "B", "B", "B", "B", "B", "B", "B", "B", "B", "B", "B", "B", "B", "B", "B", "B", "B", "B", "B", "B", "B", "B", "B", "B", "La", "La", "La", "La", "La", "La", "B", "B", "B", "B", "B", "B", "B", "B", "B", "B", "B", "B", "B", "B", "B", "B", "B", "B", "B", "B", "B", "B", "B", "B", "B", "B", "B", "B", "B", "B", "B", "B", "B", "B", "B", "B", "La", "La", "La", "La", "La", "La", "B", "B", "B", "B", "B", "B"], "cartesian_positions_angstrom": [[-8.54, -2.344, -14.87], [-8.313, -5.479, -14.89], [-9.127, -4.009, -14.864], [-6.573, -6.042, -14.866], [-6.928, -1.611, -14.872], [-5.204, -2.146, -14.856], [-7.174, -7.706, -14.849], [-8.893, -7.159, -14.867], [-10.861, -3.451, -14.836], [-4.391, -3.629, -14.826], [-1.268, -0.272, -14.808], [-2.654, -4.185, -14.815], [-6.348, 0.085, -14.848], [-4.619, -0.467, -14.846], [-8.304, 3.801, -14.809], [-3.004, 0.278, -14.824], [-8.891, 2.126, -14.815], [-6.356, -9.18, -14.809], [-4.619, -9.73, -14.802], [-4.965, -5.31, -14.804], [-10.277, -1.786, -14.799], [-6.581, 3.243, -14.807], [-7.162, 1.582, -14.799], [-3.24, -5.855, -14.76], [-7.747, -6.557, -13.652], [-9.665, -2.936, -13.601], [-5.792, -1.038, -13.617], [-3.84, -4.699, -13.547], [-1.854, 0.839, -13.557], [-7.752, 2.706, -13.517], [-2.799, -1.942, -13.089], [-8.655, -0.157, -13.121], [-10.656, -5.673, -12.985], [-6.71, -3.863, -12.955], [-4.91, 1.681, -12.878], [-4.902, -7.586, -12.854], [-7.789, -6.95, -11.69], [-9.674, -2.812, -11.564], [-5.817, -1.331, -11.571], [-3.648, -4.558, -11.431], [-1.991, 0.712, -11.461], [-7.896, 3.035, -11.3], [-9.906, -0.666, -10.518], [-2.288, -2.928, -10.349], [-3.592, -0.796, -10.29], [-6.294, 1.814, -10.068], [-5.096, -8.916, -9.937], [-5.655, -4.364, -9.879], [-9.677, -4.267, -9.796], [-7.745, 5.531, -9.966], [-7.459, -0.183, -9.898], [-7.71, -5.519, -9.756], [-4.461, -6.502, -9.722], [-5.757, -2.963, -7.896], [-6.012, 2.816, -7.933], [-9.776, -2.896, -7.813], [-5.922, -8.448, -7.738], [-2.028, -2.653, -7.889], [-4.005, -1.267, -7.922], [-7.73, -1.531, -7.894], [-7.918, 4.317, -7.868], [-7.868, -7.01, -7.858], [-3.907, -7.1, -7.512], [-7.837, -5.558, -5.892], [-5.945, 1.445, -5.956], [-7.829, 0.014, -5.937], [-9.781, -4.214, -5.862], [-3.877, -5.435, -5.804], [-2.013, 1.323, -5.848], [-4.014, 0.089, -5.872], [-5.869, -4.199, -5.889], [-3.931, -11.046, -5.851], [-1.92, -4.139, -5.993], [-7.861, -6.951, -3.931], [-5.896, 2.732, -3.931], [-7.861, -1.39, -3.931], [-9.826, -2.83, -3.931], [-3.93, -6.951, -3.931], [-5.896, -8.391, -3.931], [-3.93, -1.39, -3.931], [-5.896, -2.83, -3.931], [-7.861, 4.171, -3.931], [-1.965, -2.83, -3.931], [-7.861, -5.512, -1.965], [-5.896, 1.39, -1.965], [-7.861, 0.049, -1.965], [-9.826, -4.171, -1.965], [-3.93, -5.512, -1.965], [-1.965, 1.39, -1.965], [-3.93, 0.049, -1.965], [-5.896, -4.171, -1.965], [-3.93, -11.073, -1.965], [-1.965, -4.171, -1.965], [-7.861, -6.951, 0.0], [-5.896, 2.732, 0.0], [-7.861, -1.39, 0.0], [-9.826, -2.83, 0.0], [-3.93, -6.951, 0.0], [-5.896, -8.391, 0.0], [-3.93, -1.39, 0.0], [-5.896, -2.83, 0.0], [-7.861, 4.171, 0.0], [-1.965, -2.83, 0.0], [-7.861, -5.512, 1.965], [-5.896, 1.39, 1.965], [-7.861, 0.049, 1.965], [-9.826, -4.171, 1.965], [-3.93, -5.512, 1.965], [-1.965, 1.39, 1.965], [-3.93, 0.049, 1.965], [-5.896, -4.171, 1.965], [-3.93, -11.073, 1.965], [-1.965, -4.171, 1.965], [-7.861, -6.951, 3.931], [-5.896, 2.732, 3.931], [-7.861, -1.39, 3.931], [-9.826, -2.83, 3.931], [-3.93, -6.951, 3.931], [-5.896, -8.391, 3.931], [-3.93, -1.39, 3.931], [-5.896, -2.83, 3.931], [-7.861, 4.171, 3.931], [-1.965, -2.83, 3.931], [-7.841, -5.51, 5.882], [-5.916, 1.366, 5.869], [-7.89, 0.045, 5.894], [-9.809, -4.178, 5.934], [-3.932, -5.504, 5.865], [-1.97, 1.358, 5.874], [-3.945, 0.032, 5.898], [-5.898, -4.15, 5.937], [-3.922, -11.079, 5.908], [-1.973, -4.152, 5.913], [-3.907, -7.028, 7.762], [-7.851, -7.014, 7.797], [-3.95, -1.378, 7.889], [-7.908, -1.359, 7.902], [-7.842, 4.209, 7.914], [-5.919, 2.752, 7.777], [-1.965, -2.773, 7.859], [-5.936, -2.765, 7.909], [-5.887, -8.452, 7.839], [-9.794, -2.876, 7.949], [-4.03, -5.418, 9.512], [-7.885, -5.631, 9.747], [-7.846, 0.148, 9.796], [-5.911, 1.455, 9.735], [-4.015, 0.035, 9.872], [-1.953, 1.252, 9.781], [-5.988, -4.193, 9.844], [-2.038, -4.1, 9.862], [-7.809, 5.507, 10.006], [-9.752, -4.184, 10.009], [-4.309, -6.718, 11.531], [-2.154, -2.504, 11.678], [-5.944, -8.514, 11.654], [-7.983, -7.187, 11.726], [-4.363, -1.408, 11.796], [-6.093, 2.432, 11.87], [-7.715, -1.014, 11.994], [-7.836, 4.185, 12.108], [-8.752, -3.442, 12.121], [-5.427, -4.566, 12.211], [-10.075, -0.528, 12.455], [-5.667, 0.15, 13.194], [-7.629, -5.419, 13.31], [-3.262, -4.064, 13.453], [-1.828, 1.316, 13.588], [-10.162, -2.442, 13.771], [-10.85, -5.088, 14.711], [-2.568, -1.242, 14.706], [-4.697, -6.768, 14.769], [-6.697, -2.984, 14.815], [-4.644, 2.577, 14.82], [-8.488, 0.707, 14.899], [-5.658, -0.198, 15.368], [-3.563, -3.985, 15.392], [-7.633, -5.756, 15.41], [-7.614, 3.399, 15.447], [-5.645, -9.477, 15.458], [-9.559, -2.186, 15.54], [-5.04, -1.35, 16.583], [-4.218, -2.845, 16.582], [-4.814, -4.511, 16.612], [-4.47, 0.316, 16.634], [-6.445, -5.232, 16.652], [-6.771, -0.805, 16.666], [-7.026, -6.901, 16.647], [-8.76, -6.355, 16.669], [-6.183, 0.869, 16.685], [-3.082, -5.085, 16.671], [-6.458, 4.014, 16.705], [-8.394, -1.541, 16.712], [-8.186, 4.539, 16.714], [-2.865, 1.048, 16.685], [-2.49, -3.415, 16.698], [-10.127, -1.01, 16.718], [-1.151, 0.483, 16.698], [-8.162, -4.69, 16.709], [-6.211, -8.393, 16.688], [-7.014, 2.343, 16.733], [-8.74, 2.871, 16.741], [-4.463, -8.973, 16.717], [-8.974, -3.228, 16.773], [-10.702, -2.687, 16.789], [-3.683, -3.948, 17.873], [-5.602, -0.269, 17.885], [-7.579, -5.816, 17.906], [-5.65, -9.518, 17.921], [-7.586, 3.453, 17.971], [-9.536, -2.089, 17.977], [-6.594, -3.04, 18.805], [-4.615, -6.755, 18.776], [-10.502, -4.912, 18.786], [-4.636, 2.526, 18.8], [-2.646, -1.185, 18.77], [-8.536, 0.679, 18.853], [-5.612, -0.259, 19.582], [-3.674, -3.951, 19.568], [-9.532, -2.086, 19.636], [-7.582, -5.817, 19.587], [-5.628, -9.52, 19.592], [-7.581, 3.463, 19.634], [-6.188, 0.861, 20.832], [-4.23, -2.843, 20.819], [-10.12, -0.991, 20.862], [-8.156, -4.699, 20.825], [-6.193, -8.407, 20.826], [-8.156, 4.572, 20.857], [-6.768, -0.81, 20.84], [-4.81, -4.518, 20.819], [-10.698, -2.666, 20.849], [-8.739, -6.371, 20.832], [-2.844, 1.041, 20.827], [-8.739, 2.902, 20.855], [-4.465, 0.308, 20.83], [-2.506, -3.394, 20.819], [-8.391, -1.545, 20.869], [-6.432, -5.254, 20.827], [-4.466, -8.962, 20.824], [-6.431, 4.019, 20.861], [-5.049, -1.358, 20.835], [-3.085, -5.062, 20.825], [-8.976, -3.213, 20.855], [-7.016, -6.92, 20.834], [-1.12, 0.494, 20.83], [-7.012, 2.351, 20.864], [-5.614, -0.247, 22.081], [-3.658, -3.949, 22.057], [-9.55, -2.116, 22.105], [-7.594, -5.804, 22.066], [-5.621, -9.52, 22.057], [-7.585, 3.464, 22.101], [-6.582, -3.04, 22.827], [-4.62, -6.758, 22.837], [-10.514, -4.897, 22.912], [-4.608, 2.523, 22.857], [-2.648, -1.175, 22.874], [-8.545, 0.673, 22.844], [-5.628, -0.235, 23.771], [-3.658, -3.948, 23.735], [-9.552, -2.118, 23.786], [-7.61, -5.8, 23.742], [-5.621, -9.523, 23.723], [-7.588, 3.471, 23.777]]}, "structure_relaxed_in_r2scan": {"lattice_angstrom": [[-7.861, 5.561, 0.0], [-3.93, -11.122, 0.0], [2.039, -2.877, 39.837]], "species": ["B", "B", "B", "B", "B", "B", "B", "B", "B", "B", "B", "B", "B", "B", "B", "B", "B", "B", "B", "B", "B", "B", "B", "B", "B", "B", "B", "B", "B", "B", "La", "La", "La", "La", "La", "La", "As", "Ga", "As", "Ga", "Ga", "Ga", "As", "P", "Ga", "P", "P", "P", "P", "Ga", "Ga", "Ga", "Ga", "Ga", "Ga", "Ga", "Ga", "Ga", "As", "As", "As", "As", "As", "Ga", "P", "Ga", "P", "Ga", "P", "Ga", "P", "Ga", "P", "As", "Ga", "As", "Ga", "As", "Ga", "As", "Ga", "As", "Ga", "Ga", "P", "Ga", "P", "Ga", "P", "Ga", "P", "Ga", "P", "As", "Ga", "As", "Ga", "As", "Ga", "As", "Ga", "As", "Ga", "Ga", "P", "Ga", "P", "Ga", "P", "Ga", "P", "Ga", "P", "As", "Ga", "As", "Ga", "As", "Ga", "As", "Ga", "As", "Ga", "Ga", "P", "Ga", "P", "Ga", "P", "Ga", "P", "Ga", "P", "As", "As", "As", "As", "As", "Ga", "Ga", "Ga", "Ga", "Ga", "Ga", "Ga", "Ga", "P", "Ga", "P", "P", "P", "Ga", "P", "As", "Ga", "Ga", "As", "As", "Ga", "As", "As", "Ga", "Ga", "Ga", "Ga", "Ga", "P", "P", "P", "La", "La", "La", "La", "La", "La", "B", "B", "B", "B", "B", "B", "B", "B", "B", "B", "B", "B", "B", "B", "B", "B", "B", "B", "B", "B", "B", "B", "B", "B", "B", "B", "B", "B", "B", "B", "B", "B", "B", "B", "B", "B", "La", "La", "La", "La", "La", "La", "B", "B", "B", "B", "B", "B", "B", "B", "B", "B", "B", "B", "B", "B", "B", "B", "B", "B", "B", "B", "B", "B", "B", "B", "B", "B", "B", "B", "B", "B", "B", "B", "B", "B", "B", "B", "La", "La", "La", "La", "La", "La", "B", "B", "B", "B", "B", "B"], "cartesian_positions_angstrom": [[-8.421, -2.392, -14.838], [-8.222, -5.514, -14.852], [-9.023, -4.048, -14.826], [-6.469, -6.072, -14.819], [-6.815, -1.667, -14.84], [-5.084, -2.204, -14.846], [-7.078, -7.75, -14.81], [-8.809, -7.201, -14.845], [-10.771, -3.483, -14.823], [-4.268, -3.674, -14.809], [-1.167, -0.325, -14.771], [-2.52, -4.221, -14.845], [-6.229, 0.052, -14.829], [-4.498, -0.503, -14.833], [-8.196, 3.767, -14.777], [-2.906, 0.228, -14.802], [-8.786, 2.072, -14.812], [-6.258, -9.217, -14.775], [-4.517, -9.754, -14.778], [-4.854, -5.353, -14.793], [-10.159, -1.816, -14.796], [-6.472, 3.215, -14.79], [-7.046, 1.529, -14.794], [-3.114, -5.907, -14.8], [-7.678, -6.598, -13.608], [-9.6, -2.969, -13.551], [-5.659, -1.074, -13.599], [-3.645, -4.759, -13.552], [-1.756, 0.798, -13.501], [-7.643, 2.638, -13.495], [-2.75, -2.011, -13.01], [-8.526, -0.188, -13.046], [-10.551, -5.698, -12.917], [-6.645, -3.929, -12.845], [-4.721, 1.655, -12.803], [-4.779, -7.564, -12.795], [-7.744, -6.874, -11.637], [-9.576, -2.888, -11.493], [-5.626, -1.386, -11.59], [-3.402, -4.852, -11.466], [-1.853, 0.77, -11.344], [-7.735, 2.873, -11.269], [-9.658, -0.781, -10.391], [-2.228, -3.046, -10.329], [-3.488, -0.769, -10.227], [-6.106, 1.676, -10.004], [-5.126, -8.524, -10.033], [-6.199, -4.134, -9.761], [-10.039, -4.362, -9.763], [-7.881, 5.159, -10.084], [-7.295, -0.283, -9.896], [-8.038, -5.468, -9.595], [-4.859, -6.05, -9.87], [-5.904, -2.941, -7.793], [-6.034, 2.73, -7.882], [-9.904, -2.822, -7.884], [-5.863, -8.311, -7.789], [-2.059, -2.748, -7.867], [-4.032, -1.346, -7.9], [-7.81, -1.487, -7.816], [-7.957, 4.222, -7.85], [-7.946, -7.052, -7.791], [-3.935, -6.856, -7.736], [-7.902, -5.534, -5.896], [-5.949, 1.398, -5.906], [-7.879, 0.037, -5.91], [-9.843, -4.16, -5.893], [-3.915, -5.451, -5.82], [-1.997, 1.378, -5.903], [-3.98, 0.082, -5.908], [-5.909, -4.213, -5.83], [-3.952, -11.044, -5.881], [-1.963, -4.148, -5.928], [-7.861, -6.951, -3.931], [-5.896, 2.732, -3.931], [-7.861, -1.39, -3.931], [-9.826, -2.83, -3.931], [-3.93, -6.951, -3.931], [-5.896, -8.391, -3.931], [-3.93, -1.39, -3.931], [-5.896, -2.83, -3.931], [-7.861, 4.171, -3.931], [-1.965, -2.83, -3.931], [-7.861, -5.512, -1.965], [-5.896, 1.39, -1.965], [-7.861, 0.049, -1.965], [-9.826, -4.171, -1.965], [-3.93, -5.512, -1.965], [-1.965, 1.39, -1.965], [-3.93, 0.049, -1.965], [-5.896, -4.171, -1.965], [-3.93, -11.073, -1.965], [-1.965, -4.171, -1.965], [-7.861, -6.951, 0.0], [-5.896, 2.732, 0.0], [-7.861, -1.39, 0.0], [-9.826, -2.83, 0.0], [-3.93, -6.951, 0.0], [-5.896, -8.391, 0.0], [-3.93, -1.39, 0.0], [-5.896, -2.83, 0.0], [-7.861, 4.171, 0.0], [-1.965, -2.83, 0.0], [-7.861, -5.512, 1.965], [-5.896, 1.39, 1.965], [-7.861, 0.049, 1.965], [-9.826, -4.171, 1.965], [-3.93, -5.512, 1.965], [-1.965, 1.39, 1.965], [-3.93, 0.049, 1.965], [-5.896, -4.171, 1.965], [-3.93, -11.073, 1.965], [-1.965, -4.171, 1.965], [-7.861, -6.951, 3.931], [-5.896, 2.732, 3.931], [-7.861, -1.39, 3.931], [-9.826, -2.83, 3.931], [-3.93, -6.951, 3.931], [-5.896, -8.391, 3.931], [-3.93, -1.39, 3.931], [-5.896, -2.83, 3.931], [-7.861, 4.171, 3.931], [-1.965, -2.83, 3.931], [-7.849, -5.512, 5.882], [-5.925, 1.367, 5.867], [-7.9, 0.048, 5.89], [-9.815, -4.179, 5.928], [-3.939, -5.502, 5.862], [-1.973, 1.364, 5.879], [-3.949, 0.04, 5.891], [-5.907, -4.151, 5.919], [-3.926, -11.076, 5.906], [-1.98, -4.15, 5.906], [-3.913, -7.037, 7.746], [-7.86, -7.033, 7.78], [-3.965, -1.379, 7.865], [-7.929, -1.354, 7.89], [-7.856, 4.22, 7.909], [-5.939, 2.753, 7.775], [-1.97, -2.768, 7.851], [-5.963, -2.766, 7.881], [-5.889, -8.461, 7.859], [-9.806, -2.891, 7.95], [-4.03, -5.41, 9.482], [-7.916, -5.646, 9.729], [-7.867, 0.135, 9.808], [-5.928, 1.444, 9.719], [-4.023, 0.047, 9.841], [-1.953, 1.264, 9.806], [-6.007, -4.209, 9.761], [-2.042, -4.098, 9.838], [-7.832, 5.473, 10.044], [-9.787, -4.205, 9.995], [-4.35, -6.649, 11.519], [-2.17, -2.527, 11.69], [-5.936, -8.478, 11.68], [-8.001, -7.189, 11.722], [-4.401, -1.453, 11.723], [-6.092, 2.387, 11.873], [-7.765, -1.016, 12.006], [-7.859, 4.142, 12.168], [-8.784, -3.453, 12.111], [-5.5, -4.474, 12.162], [-10.131, -0.489, 12.517], [-5.604, 0.101, 13.227], [-7.649, -5.418, 13.326], [-3.303, -4.034, 13.546], [-1.786, 1.345, 13.618], [-10.167, -2.425, 13.773], [-10.79, -5.043, 14.766], [-2.549, -1.223, 14.778], [-4.697, -6.765, 14.832], [-6.506, -2.968, 14.856], [-4.608, 2.582, 14.894], [-8.467, 0.75, 14.932], [-5.608, -0.208, 15.406], [-3.551, -3.965, 15.463], [-7.589, -5.764, 15.433], [-7.567, 3.434, 15.486], [-5.627, -9.475, 15.496], [-9.534, -2.168, 15.536], [-5.0, -1.355, 16.662], [-4.175, -2.826, 16.67], [-4.789, -4.523, 16.698], [-4.43, 0.334, 16.707], [-6.403, -5.213, 16.707], [-6.754, -0.809, 16.713], [-6.997, -6.903, 16.699], [-8.739, -6.35, 16.713], [-6.154, 0.887, 16.72], [-3.053, -5.094, 16.741], [-6.414, 4.049, 16.748], [-8.362, -1.531, 16.72], [-8.154, 4.568, 16.756], [-2.847, 1.048, 16.743], [-2.436, -3.403, 16.756], [-10.109, -1.002, 16.742], [-1.12, 0.485, 16.74], [-8.126, -4.672, 16.721], [-6.185, -8.376, 16.74], [-6.978, 2.351, 16.771], [-8.713, 2.885, 16.784], [-4.438, -8.947, 16.751], [-8.968, -3.237, 16.758], [-10.691, -2.686, 16.798], [-3.638, -3.953, 17.952], [-5.586, -0.26, 17.953], [-7.562, -5.791, 17.955], [-5.616, -9.506, 17.974], [-7.546, 3.464, 18.018], [-9.51, -2.103, 17.992], [-6.566, -3.02, 18.78], [-4.626, -6.711, 18.806], [-10.489, -4.892, 18.82], [-4.662, 2.55, 18.792], [-2.67, -1.164, 18.772], [-8.502, 0.699, 18.812], [-5.586, -0.242, 19.622], [-3.634, -3.942, 19.617], [-9.511, -2.088, 19.644], [-7.56, -5.801, 19.618], [-5.598, -9.515, 19.631], [-7.552, 3.468, 19.668], [-6.162, 0.879, 20.878], [-4.199, -2.826, 20.869], [-10.092, -0.974, 20.878], [-8.126, -4.681, 20.87], [-6.161, -8.39, 20.868], [-8.123, 4.588, 20.9], [-6.751, -0.812, 20.878], [-4.79, -4.513, 20.862], [-10.681, -2.668, 20.871], [-8.717, -6.373, 20.871], [-2.821, 1.046, 20.875], [-8.717, 2.9, 20.896], [-4.431, 0.334, 20.875], [-2.467, -3.375, 20.865], [-8.358, -1.525, 20.885], [-6.397, -5.228, 20.865], [-4.43, -8.941, 20.868], [-6.394, 4.04, 20.901], [-5.024, -1.357, 20.878], [-3.055, -5.065, 20.864], [-8.952, -3.217, 20.88], [-6.988, -6.922, 20.864], [-1.087, 0.494, 20.873], [-6.988, 2.346, 20.902], [-5.582, -0.237, 22.128], [-3.628, -3.947, 22.103], [-9.531, -2.102, 22.124], [-7.554, -5.801, 22.11], [-5.587, -9.512, 22.109], [-7.556, 3.474, 22.151], [-6.596, -3.018, 22.94], [-4.618, -6.73, 22.916], [-10.486, -4.879, 22.963], [-4.651, 2.558, 22.958], [-2.662, -1.152, 22.951], [-8.538, 0.692, 22.945], [-5.59, -0.23, 23.795], [-3.62, -3.951, 23.763], [-9.514, -2.114, 23.782], [-7.575, -5.806, 23.77], [-5.596, -9.516, 23.768], [-7.554, 3.476, 23.813]]}}, {"contact_face": "(100)", "contact_strains_percent": [0.4, -5.3], "area_angstrom2": 65.6, "formula": "As19B72Ga35La16P18", "electron_barrier_eV": 1.06, "hole_barrier_eV": 0.75, "interface_energy_J_per_m2": 1.26, "rough_electron_barriers_at_the_semiconductors_upper_and_lower_faces_from_the_field_in_its_middle_eV": [0.98, 1.14], "k_mesh": [6, 2, 1], "largest_force_eV_per_angstrom": 0.066, "relaxation_settled": true, "thickest_mixed_layer_angstrom": 0.0, "contact_atoms": 88, "contact_atoms_over_3.6_angstrom_from_the_semiconductors": 58, "structure_from_the_learned_potential": {"lattice_angstrom": [[0.0, 5.561, 0.0], [-11.791, 0.0, 0.0], [0.136, -1.95, 38.664]], "species": ["B", "B", "B", "B", "B", "B", "B", "B", "B", "B", "B", "B", "B", "B", "B", "B", "B", "B", "B", "B", "La", "La", "La", "La", "As", "Ga", "P", "P", "Ga", "Ga", "P", "Ga", "Ga", "Ga", "Ga", "As", "As", "As", "Ga", "P", "Ga", "P", "Ga", "P", "As", "Ga", "As", "Ga", "As", "Ga", "Ga", "P", "Ga", "P", "Ga", "P", "As", "Ga", "As", "Ga", "As", "Ga", "Ga", "P", "Ga", "P", "Ga", "P", "As", "Ga", "As", "Ga", "As", "Ga", "Ga", "P", "Ga", "P", "Ga", "P", "As", "As", "As", "Ga", "Ga", "Ga", "Ga", "Ga", "Ga", "P", "P", "P", "Ga", "As", "As", "As", "La", "La", "La", "La", "B", "B", "B", "B", "B", "B", "B", "B", "B", "B", "B", "B", "B", "B", "B", "B", "B", "B", "B", "B", "B", "B", "B", "B", "La", "La", "La", "La", "B", "B", "B", "B", "B", "B", "B", "B", "B", "B", "B", "B", "B", "B", "B", "B", "B", "B", "B", "B", "B", "B", "B", "B", "La", "La", "La", "La", "B", "B", "B", "B"], "cartesian_positions_angstrom": [[-6.998, 4.512, -14.651], [-8.741, 4.51, -14.649], [-11.677, 5.56, -14.607], [-4.058, 5.558, -14.61], [-1.098, 2.78, -14.583], [-2.838, 2.777, -14.592], [-5.781, 5.576, -14.619], [-4.055, 1.703, -14.606], [-11.674, 1.705, -14.598], [-6.996, 2.809, -14.612], [-9.955, 5.576, -14.616], [-1.1, 4.474, -14.579], [-8.74, 2.807, -14.61], [-2.839, 4.473, -14.586], [-5.777, 1.717, -14.6], [-9.955, 1.714, -14.596], [-7.87, 3.728, -13.392], [-4.903, 0.84, -13.332], [-10.825, 0.84, -13.331], [-1.97, 3.6, -13.307], [-2.004, 0.826, -12.67], [-7.836, 0.968, -12.637], [-10.742, 3.613, -12.644], [-4.994, 3.602, -12.579], [-7.866, 3.776, -11.372], [-1.958, 3.759, -11.112], [-9.919, 1.394, -9.992], [-5.786, 1.388, -10.001], [-3.798, 5.559, -9.927], [-0.113, 5.55, -9.937], [-1.952, 1.659, -9.802], [-7.86, 5.725, -9.615], [-9.866, 2.677, -7.963], [-5.847, 2.676, -7.97], [-1.959, 2.814, -7.72], [-3.923, 4.212, -7.869], [-11.79, 4.215, -7.868], [-7.855, 4.101, -7.849], [-7.858, 0.037, -5.897], [-9.813, 1.408, -5.92], [-3.96, 0.054, -5.889], [-5.904, 1.409, -5.923], [0.033, 0.056, -5.888], [-1.964, 1.365, -5.866], [-7.861, 4.171, -3.931], [-9.826, 2.732, -3.931], [-3.93, 4.171, -3.931], [-5.896, 2.732, -3.931], [0.0, 4.171, -3.931], [-1.965, 2.732, -3.931], [-7.861, 0.049, -1.965], [-9.826, 1.39, -1.965], [-3.93, 0.049, -1.965], [-5.896, 1.39, -1.965], [0.0, 0.049, -1.965], [-1.965, 1.39, -1.965], [-7.861, 4.171, 0.0], [-9.826, 2.732, 0.0], [-3.93, 4.171, 0.0], [-5.896, 2.732, 0.0], [0.0, 4.171, 0.0], [-1.965, 2.732, 0.0], [-7.861, 0.049, 1.965], [-9.826, 1.39, 1.965], [-3.93, 0.049, 1.965], [-5.896, 1.39, 1.965], [0.0, 0.049, 1.965], [-1.965, 1.39, 1.965], [-7.861, 4.171, 3.931], [-9.826, 2.732, 3.931], [-3.93, 4.171, 3.931], [-5.896, 2.732, 3.931], [0.0, 4.171, 3.931], [-1.965, 2.732, 3.931], [-7.9, 0.078, 5.856], [-9.862, 1.396, 5.899], [-3.898, 0.037, 5.918], [-5.88, 1.359, 5.832], [-0.01, 0.012, 5.934], [-1.962, 1.41, 5.939], [-7.889, 4.165, 7.764], [-11.785, 4.109, 7.94], [-3.941, 4.208, 7.96], [-5.919, 2.777, 7.695], [-9.794, 2.65, 7.935], [-1.983, 2.706, 7.975], [0.01, 0.303, 9.598], [-3.878, 0.383, 9.714], [-7.836, 5.501, 9.795], [-5.975, 1.525, 9.678], [-9.766, 1.395, 9.957], [-1.919, 1.584, 10.096], [-6.651, 3.43, 10.992], [-4.58, 4.406, 12.261], [-10.782, 4.446, 12.335], [-7.707, 1.65, 12.474], [-10.68, 1.692, 13.537], [-1.794, 4.427, 13.657], [-4.749, 1.676, 13.68], [-7.774, 4.485, 13.731], [-1.825, 1.672, 14.309], [-4.781, 4.467, 14.35], [-10.701, 4.475, 14.384], [-7.712, 1.723, 14.46], [-2.69, 2.532, 15.593], [-2.69, 0.828, 15.598], [-0.972, 2.531, 15.605], [-0.973, 0.832, 15.608], [-5.642, 5.323, 15.611], [-3.902, 5.31, 15.599], [-9.822, 5.33, 15.628], [-3.906, 3.612, 15.602], [-5.643, 3.618, 15.618], [-9.817, 3.622, 15.633], [-8.605, 0.851, 15.663], [-11.552, 5.32, 15.631], [-11.549, 3.612, 15.631], [-6.856, 0.844, 15.673], [-8.601, 2.55, 15.678], [-6.854, 2.548, 15.684], [-7.728, 1.69, 16.922], [-4.761, 4.468, 16.859], [-1.84, 1.684, 16.876], [-10.687, 4.471, 16.88], [-7.724, 4.472, 17.773], [-4.739, 1.687, 17.731], [-1.814, 4.466, 17.729], [-10.697, 1.689, 17.723], [-7.733, 1.69, 18.604], [-4.775, 4.469, 18.568], [-1.836, 1.688, 18.586], [-10.679, 4.47, 18.581], [-8.597, 2.544, 19.848], [-5.644, 5.324, 19.824], [-2.698, 2.542, 19.843], [-11.545, 5.323, 19.832], [-6.866, 2.542, 19.846], [-3.916, 5.321, 19.828], [-0.972, 2.54, 19.843], [-9.818, 5.323, 19.835], [-8.598, 0.839, 19.846], [-5.645, 3.619, 19.828], [-2.698, 0.837, 19.843], [-11.546, 3.619, 19.835], [-6.865, 0.84, 19.845], [-3.917, 3.619, 19.833], [-0.972, 0.838, 19.844], [-9.817, 3.62, 19.84], [-7.73, 1.685, 21.095], [-4.781, 4.474, 21.08], [-1.833, 1.687, 21.102], [-10.683, 4.474, 21.087], [-7.718, 4.472, 21.966], [-4.762, 1.691, 21.975], [-1.822, 4.465, 21.977], [-10.674, 1.69, 21.969], [-7.734, 1.689, 22.787], [-4.777, 4.475, 22.782], [-1.83, 1.683, 22.818], [-10.689, 4.476, 22.787]]}, "structure_relaxed_in_r2scan": {"lattice_angstrom": [[0.0, 5.561, 0.0], [-11.791, 0.0, 0.0], [0.158, -1.924, 38.583]], "species": ["B", "B", "B", "B", "B", "B", "B", "B", "B", "B", "B", "B", "B", "B", "B", "B", "B", "B", "B", "B", "La", "La", "La", "La", "As", "Ga", "P", "P", "Ga", "Ga", "P", "Ga", "Ga", "Ga", "Ga", "As", "As", "As", "Ga", "P", "Ga", "P", "Ga", "P", "As", "Ga", "As", "Ga", "As", "Ga", "Ga", "P", "Ga", "P", "Ga", "P", "As", "Ga", "As", "Ga", "As", "Ga", "Ga", "P", "Ga", "P", "Ga", "P", "As", "Ga", "As", "Ga", "As", "Ga", "Ga", "P", "Ga", "P", "Ga", "P", "As", "As", "As", "Ga", "Ga", "Ga", "Ga", "Ga", "Ga", "P", "P", "P", "Ga", "As", "As", "As", "La", "La", "La", "La", "B", "B", "B", "B", "B", "B", "B", "B", "B", "B", "B", "B", "B", "B", "B", "B", "B", "B", "B", "B", "B", "B", "B", "B", "La", "La", "La", "La", "B", "B", "B", "B", "B", "B", "B", "B", "B", "B", "B", "B", "B", "B", "B", "B", "B", "B", "B", "B", "B", "B", "B", "B", "La", "La", "La", "La", "B", "B", "B", "B"], "cartesian_positions_angstrom": [[-6.996, 4.529, -14.653], [-8.739, 4.53, -14.651], [-11.679, 5.576, -14.619], [-4.057, 5.576, -14.625], [-1.105, 2.792, -14.589], [-2.84, 2.794, -14.593], [-5.783, 5.593, -14.63], [-4.056, 1.723, -14.621], [-11.682, 1.721, -14.614], [-6.996, 2.817, -14.614], [-9.953, 5.594, -14.627], [-1.104, 4.498, -14.594], [-8.741, 2.817, -14.616], [-2.841, 4.498, -14.596], [-5.783, 1.729, -14.618], [-9.953, 1.728, -14.615], [-7.869, 3.73, -13.386], [-4.905, 0.857, -13.351], [-10.826, 0.86, -13.343], [-1.974, 3.632, -13.309], [-1.972, 0.855, -12.709], [-7.886, 0.96, -12.65], [-10.746, 3.613, -12.581], [-5.0, 3.614, -12.576], [-7.869, 3.753, -11.368], [-1.975, 3.828, -11.081], [-9.924, 1.386, -10.016], [-5.802, 1.389, -10.017], [-3.79, 5.576, -9.914], [-0.143, 5.573, -9.919], [-1.966, 1.717, -9.842], [-7.862, 5.72, -9.608], [-9.863, 2.662, -7.972], [-5.857, 2.663, -7.97], [-1.965, 2.816, -7.717], [-3.933, 4.213, -7.858], [-11.788, 4.212, -7.861], [-7.86, 4.099, -7.84], [-7.861, 0.039, -5.899], [-9.818, 1.408, -5.917], [-3.962, 0.057, -5.885], [-5.904, 1.408, -5.917], [0.032, 0.056, -5.886], [-1.965, 1.361, -5.867], [-7.861, 4.171, -3.931], [-9.826, 2.732, -3.931], [-3.93, 4.171, -3.931], [-5.896, 2.732, -3.931], [0.0, 4.171, -3.931], [-1.965, 2.732, -3.931], [-7.861, 0.049, -1.965], [-9.826, 1.39, -1.965], [-3.93, 0.049, -1.965], [-5.896, 1.39, -1.965], [0.0, 0.049, -1.965], [-1.965, 1.39, -1.965], [-7.861, 4.171, 0.0], [-9.826, 2.732, 0.0], [-3.93, 4.171, 0.0], [-5.896, 2.732, 0.0], [0.0, 4.171, 0.0], [-1.965, 2.732, 0.0], [-7.861, 0.049, 1.965], [-9.826, 1.39, 1.965], [-3.93, 0.049, 1.965], [-5.896, 1.39, 1.965], [0.0, 0.049, 1.965], [-1.965, 1.39, 1.965], [-7.861, 4.171, 3.931], [-9.826, 2.732, 3.931], [-3.93, 4.171, 3.931], [-5.896, 2.732, 3.931], [0.0, 4.171, 3.931], [-1.965, 2.732, 3.931], [-7.899, 0.076, 5.861], [-9.855, 1.4, 5.902], [-3.898, 0.043, 5.912], [-5.882, 1.359, 5.832], [-0.006, 0.019, 5.931], [-1.961, 1.407, 5.937], [-7.895, 4.175, 7.78], [-11.786, 4.109, 7.931], [-3.94, 4.206, 7.951], [-5.926, 2.781, 7.686], [-9.794, 2.646, 7.942], [-1.982, 2.705, 7.966], [0.019, 0.305, 9.593], [-3.889, 0.393, 9.699], [-7.823, 5.493, 9.85], [-5.972, 1.529, 9.67], [-9.768, 1.396, 9.964], [-1.916, 1.564, 10.086], [-6.61, 3.447, 10.981], [-4.572, 4.436, 12.282], [-10.72, 4.483, 12.342], [-7.683, 1.678, 12.442], [-10.648, 1.727, 13.51], [-1.77, 4.476, 13.643], [-4.736, 1.706, 13.667], [-7.756, 4.526, 13.678], [-1.806, 1.719, 14.329], [-4.762, 4.504, 14.354], [-10.683, 4.514, 14.371], [-7.689, 1.759, 14.43], [-2.67, 2.574, 15.608], [-2.667, 0.868, 15.61], [-0.95, 2.574, 15.62], [-0.952, 0.873, 15.617], [-5.629, 5.362, 15.623], [-3.882, 5.357, 15.598], [-9.793, 5.37, 15.625], [-3.884, 3.646, 15.614], [-5.626, 3.657, 15.623], [-9.789, 3.664, 15.627], [-8.581, 0.888, 15.639], [-11.531, 5.365, 15.628], [-11.53, 3.652, 15.631], [-6.834, 0.878, 15.665], [-8.578, 2.593, 15.661], [-6.833, 2.589, 15.669], [-7.708, 1.731, 16.903], [-4.744, 4.506, 16.861], [-1.816, 1.723, 16.887], [-10.662, 4.513, 16.873], [-7.701, 4.51, 17.715], [-4.746, 1.729, 17.705], [-1.814, 4.508, 17.7], [-10.673, 1.731, 17.719], [-7.715, 1.729, 18.556], [-4.754, 4.51, 18.524], [-1.814, 1.727, 18.552], [-10.659, 4.51, 18.537], [-8.577, 2.586, 19.8], [-5.627, 5.365, 19.778], [-2.678, 2.585, 19.805], [-11.526, 5.364, 19.789], [-6.843, 2.586, 19.798], [-3.893, 5.364, 19.786], [-0.949, 2.584, 19.804], [-9.792, 5.366, 19.79], [-8.579, 0.876, 19.801], [-5.628, 3.656, 19.784], [-2.679, 0.871, 19.804], [-11.525, 3.654, 19.79], [-6.842, 0.875, 19.795], [-3.894, 3.654, 19.786], [-0.949, 0.872, 19.803], [-9.791, 3.657, 19.792], [-7.708, 1.727, 21.05], [-4.762, 4.512, 21.031], [-1.814, 1.726, 21.066], [-10.66, 4.512, 21.038], [-7.714, 4.512, 21.896], [-4.758, 1.732, 21.888], [-1.805, 4.504, 21.902], [-10.658, 1.733, 21.9], [-7.71, 1.739, 22.706], [-4.753, 4.518, 22.692], [-1.813, 1.723, 22.732], [-10.67, 4.517, 22.694]]}}], "notes_on_the_results": {"notes": ["the search could add or remove atoms at the chemical potentials given, as if from a reservoir, and the interface energy includes what that gained; had the two crystals been their only source, with pure elements left over or the alloy's proportions shifted, the same cells would give 2.49 J/m², or less if those elements reacted in turn"]}, "run_times": ["structure search with the learned potential PET-MAD, 4 runs (127 to 265 atoms): 646 to 1,181 s each on 16 vCPUs (AMD EPYC, Intel Xeon).", "r²SCAN relaxation in our DFT code (265 atoms): 774 s on 60 vCPUs (AMD EPYC).", "r²SCAN single point in our DFT code (265 atoms): 494 s on 60 vCPUs (AMD EPYC).", "r²SCAN relaxation in our DFT code (160 atoms): 257 s on 16 vCPUs (AMD EPYC).", "r²SCAN single point in our DFT code (160 atoms): 120 s on 16 vCPUs (AMD EPYC)."]}